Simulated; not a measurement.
{"formula": "La4Zr3O12", "space_group": "P1", "property": "point defect", "of": {"defect": "N on O's site", "site": ["O", "1a", 0.663, 0.4872, 0.1846]}, "method": {"name": "HSE06 supercell at one k-point, with the atoms held where r²SCAN left them after a search in PBEsol, and corrected for its size", "program": "VASP 6.6.1, with our DFT code for the band gap and the permittivities, and pydefect 0.10.1 for the correction"}, "notes": ["The remaining notes are on the crystal's structure and ground state.", "The gap in r²SCAN is typically 20 to 30% too narrow, by our tests."], "caution": "Some of these results are doubtful; see the notes after them.", "values": {"host_band_gap_eV": 5.47, "stable_charges": [3, 2, -1], "further_charges_may_be_stable": true, "transition_levels": [{"charges": "+3/+2", "above_valence_band_eV": 1.31, "below_conduction_band_eV": 4.16}, {"charges": "+2/-1", "above_valence_band_eV": 2.39, "below_conduction_band_eV": 3.09}]}, "structure": {"cell": {"a": 6.622, "b": 6.635, "c": 6.638, "alpha": 98.03, "beta": 98.81, "gamma": 100.44}, "sites": [["La", "1a", 0, 0, 0], ["La", "1a", 0.0981, 0.2662, 0.5671], ["La", "1a", 0.4024, 0.788, 0.7201], ["La", "1a", 0.5629, 0.0938, 0.2636], ["Zr", "1a", 0.3245, 0.5352, 0.1561], ["Zr", "1a", 0.7177, 0.4068, 0.8758], ["Zr", "1a", 0.8445, 0.7008, 0.4631], ["O", "1a", 0.023, 0.3791, 0.9584], ["O", "1a", 0.1016, 0.9446, 0.6737], ["O", "1a", 0.1052, 0.5824, 0.4159], ["O", "1a", 0.275, 0.2513, 0.2676], ["O", "1a", 0.2855, 0.81, 0.0546], ["O", "1a", 0.3974, 0.4544, 0.8392], ["O", "1a", 0.5244, 0.7588, 0.4076], ["O", "1a", 0.6384, 0.0971, 0.9184], ["O", "1a", 0.663, 0.4872, 0.1846], ["O", "1a", 0.7522, 0.3183, 0.5696], ["O", "1a", 0.7701, 0.6994, 0.7692], ["O", "1a", 0.8801, 0.9529, 0.3097]], "relaxed_in": "r²SCAN", "starting_structure": "a guess, made by putting other elements into another crystal's structure, and relaxing or resizing it with learned potentials"}, "ground_state": {"method": "r²SCAN", "program": "our DFT code", "energy_above_hull_meV_per_atom": 65, "magnetic_order": "none"}, "notes_on_the_results": {"notes": ["Charges from +3 to −1 were calculated, in a supercell of 57 atoms whose images lie 9.5 Å apart. There, at one mean-value k-point, away from Γ, VASP relaxed 19 defect structures with PBEsol, and then, with r²SCAN, the best at each charge that the defect held. A relaxation stops, often at its first step in the second functional, once it is predicted to gain under 4 meV more in the first or 8 meV in the second, and that gain is counted. One that runs out of steps may have up to 50 meV left. The size correction (after Kumagai and Oba) uses a static permittivity of 22 to 30 by axis. Of three sites it is on the one that is lowest at a charge of −1, by 0.09 and 0.15 eV in PBEsol. Its other charges were started only there, and on another site its levels may differ. Of the twelve sites that O has, only three were calculated.", "VASP then ran HSE06 on five of the defect's structures and on the perfect cell, with the atoms held. Those are the states that were stable in r²SCAN or might become so, and the hybrid hasn't tested any other charge. The valence-band top is the perfect cell's highest level, moved by r²SCAN's step from its k-point to the true top, and the gap of 5.5 eV is HSE06's by our DFT code.", "As the Fermi level rises through the gap, the defect's charge goes from +3 to +2, then −1. (+3/+2) lies 1.31 eV above the valence-band top and 4.16 eV below the conduction-band bottom. (+2/−1) lies 2.39 eV above the valence-band top and 3.09 eV below the conduction-band bottom. It takes more than one electron at once (negative U), and there the charge +1 lies 0.06 eV higher and 0 lies 0.44 eV higher.", "Counting from the valence-band top, the study from r²SCAN's energies, in the same gap, has (+3/+2) at 1.20 eV; (+2/−1) at 2.29 eV.", "At a charge of −1, it has 3 Zr at 2.11 to 2.21 Å, 1 O at 2.63 Å and 1 La at 2.66 Å, where O had 3 Zr at 2.15 to 2.30 Å, 1 O at 2.56 Å and 1 La at 2.72 Å. At a charge of +2, with one unpaired electron and 89% of the atoms' spin on one N and one O, it has 1 O at 1.35 Å and 2 Zr at 2.16 to 2.26 Å, where O had 3 Zr at 2.15 to 2.30 Å, 1 O at 2.56 Å and 1 La at 2.72 Å (of which 1 La is now 3.50 Å away, 1 Zr is now 3.79 Å away and 1 O is now 3.03 Å away), and lies 1.3 Å off the site, and one O atom has moved 0.8 Å towards the defect's site. At a charge of +3, it has 2 O at 1.48 to 1.51 Å, 1 Zr at 2.21 Å and 1 La at 2.86 Å, where O had 3 Zr at 2.15 to 2.30 Å, 1 O at 2.56 Å and 1 La at 2.72 Å (of which 2 Zr are now 2.91 to 4.10 Å away and 1 O is now 3.28 Å away), and lies 1.6 Å off the site, and one O atom has moved 0.8 Å towards the defect's site.", "Much of the conduction-band bottom lies on La, whose 4f levels r²SCAN misplaces, so the defect's levels are less sure than usual.", "No charge more positive than +3 was calculated, though it may reach one, so a level may be missing. Only the nearest neighbours are listed, so longer bonds may be left out.", "HSE06 often makes so wide a gap too narrow, by a few tenths of an eV or, in the widest, by over 2 eV, so levels may lie further from one edge or both than is given, and one just inside the true gap may be missed.", "The remaining notes are on the crystal's structure and ground state.", "Another structure of this formula, one built by analogy with a form of Y₄Zr₃O₁₂, in space group P-1, lies 24 meV per atom below the crystal."], "on_the_method": {"known_error": "Only two deep acceptors' levels were checked, which were 0.06 and 0.13 eV deeper than measured."}}, "run_times": {"this_property": ["Our DFT code, r²SCAN single point (19 atoms, 36 k-points): 22 s on 4 vCPUs (AMD EPYC).", "Our DFT code, HSE06 single point with band energies (19 atoms, 3×3×3 k-mesh, bands at 6 k-points): 2.9 min on 16 vCPUs (AMD EPYC).", "Our DFT code, r²SCAN single point with band energies (19 atoms, 75 k-points, bands at 4 k-points): 12 s on 16 vCPUs (AMD EPYC).", "Our DFT code, r²SCAN DFPT Γ-point phonons, permittivity and Born charges with their ground state (19 atoms, 36 k-points, further k-points of its own for the field's response): 81 s on 16 vCPUs (AMD EPYC).", "pydefect, finite-size charge corrections, 24 runs: 2 to 3 s each on 4 vCPUs, summing to 59 s.", "Its runs, timed or not, include those on the perfect crystal, and the semilocal search for the defect's structures."]}}